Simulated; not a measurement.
{"formula": "BaMo3O10", "space_group": "P2_1/c", "property": "vacancy", "of": {"defect": "O vacancy", "site": ["O", "4e", 0.1068, 0.1468, 0.6607], "charge": 0}, "method": {"name": "r²SCAN supercell, relaxed in a fixed cell", "program": "dft", "known_error": "In 25 pure metals the vacancy's energy was 0.3 eV from the measured one on average and up to 1.1 eV off, and O's in twelve oxides 0.8 eV and up to 1.9; no alloy or metallic compound was checked, and of magnetic compounds only two oxides, whose O vacancies were 0.3 and 0.9 eV too high."}, "notes": ["It is in a supercell of 112 atoms that repeats every 10.4 Å.", "In the compound the chemical potential of O is at most its element's, and wherever it is lower, the vacancy costs less by as much.", "Only the neutral defect was calculated, though in a crystal with a gap a charged one may cost less.", "An element's sites are numbered in the order in which the structure lists them.", "The remaining notes are on the crystal's structure and ground state.", "The gap in r²SCAN is typically 20 to 30% too narrow, by our tests."], "structure": {"cell": {"a": 7.063, "b": 7.571, "c": 15.136, "beta": 106.34}, "sites": [["Ba", "4e", 0.1779, 0.1276, 0.3165], ["Mo", "4e", 0.2817, 0.1371, 0.6002], ["Mo", "4e", 0.3296, 0.6474, 0.6348], ["Mo", "4e", 0.3479, 0.6276, 0.4148], ["O", "4e", 0.1068, 0.1468, 0.6607], ["O", "4e", 0.111, 0.6113, 0.6617], ["O", "4e", 0.1464, 0.1297, 0.4877], ["O", "4e", 0.189, 0.6153, 0.3066], ["O", "4e", 0.1961, 0.636, 0.4909], ["O", "4e", 0.3439, 0.6127, 0.1195], ["O", "4e", 0.3663, 0.1205, 0.1149], ["O", "4e", 0.4318, 0.1128, 0.929], ["O", "4e", 0.4332, 0.6394, 0.9157], ["O", "4e", 0.4953, 0.135, 0.7577]], "relaxed_in": "r²SCAN", "starting_structure": "a calculated one from the Materials Project"}, "values": {"formation_energy_with_its_atom_put_in_its_element_eV": 3.0, "the_same_with_no_atom_moved_eV": 4.62, "element_as": "O₂ molecules", "change_of_net_moment_muB": 0.0}, "ground_state": {"method": "r²SCAN", "program": "dft", "energy_above_hull_meV_per_atom": 6, "magnetic_order": "none"}, "notes_on_the_results": {"notes": ["Of the sites that DFT relaxed, the cheapest is O1.", "Relaxing moves the nearest atom, Mo, by 0.14 Å outwards. That counts only the distance from the site, and the whole move is up to 0.67 Å. The distances that shorten by 0.4 Å or more, to under 3.6 Å, are 1 Mo–O from 2.44 to 1.84 Å, 1 Ba–O from 4.65 to 3.16 Å, 1 Mo–O from 4.54 to 3.56 Å, 1 O–O from 4.14 to 2.92 Å, 1 O–O from 4.82 to 3.14 Å, 1 O–O from 5.10 to 3.38 Å and 1 more, which may include new bonds. One further O atom moves by 1.9 Å.", "Some of its spins oppose each other, with up to 0.2 μB on one atom. The crystal's gap in r²SCAN is 2.75 eV, and the vacancy leaves 2.0 electrons in it, about 2.2 eV above the valence band.", "A learned potential (PET-OMat) gave DFT its first guesses, and found no other low minimum by pushing the atoms around this vacancy. From the undistorted crystal, DFT reached the same energy. Also relaxed: another O1, at the same energy (its largest move is O's 1.94 Å, its shortest new contact is Mo–O at 1.84 Å and its highest filled level lies about 2.2 eV above the valence band); O3, at the same energy (its largest move is O's 0.80 Å, its shortest new contact is Mo–O at 1.84 Å and its highest filled level lies about 2.2 eV above the valence band); another O3, at the same energy (its largest move is O's 0.80 Å, its shortest new contact is Mo–O at 1.84 Å and its highest filled level lies about 2.2 eV above the valence band); O10, 0.39 eV higher; another O10, 0.39 eV higher; O7 from its first guess, whose vacancy moves to a neighbouring O10 site, 0.73 eV higher; O4 from its first guess, 0.89 eV higher; another O4 from its first guess, 0.89 eV higher; O9, 1.19 eV higher; another O9, 1.19 eV higher; O7 from the undistorted crystal, 1.32 eV higher; another O7 from the undistorted crystal, 1.32 eV higher; and 6 more. O2, another O2, O6 and another O6 don't count, since on relaxing a neighbour moves into the vacancy.", "The remaining notes are on the crystal's structure and ground state.", "The crystal's relaxation began in space group P2_1 with 56 atoms in the primitive cell, and ended within 0.03 Å of the higher symmetry of space group P2_1/c."]}, "run_times": {"this_property": ["The learned potential PET-OMat, relaxations of a supercell with a vacancy (111 atoms, 20 defect positions): 25 min on 16 vCPUs (Intel Xeon).", "r²SCAN relaxation in a fixed cell, 79 runs (4 k-points): from 33 s (111 atoms, 8 steps) to 2.5 min (111 atoms, 29 steps) on 16 vCPUs (AMD EPYC), summing to 2.1 h.", "r²SCAN single point, 121 runs: from 22 s (56 atoms, 24 k-points) to 2.2 min (111 atoms, 12 k-points, spin-polarised) on 16 vCPUs (AMD EPYC), summing to 1.9 h.", "r²SCAN single point (56 atoms, 8 k-points): 24 s on 4 vCPUs (AMD EPYC).", "Together these used 70 vCPU-hours.", "Its runs, timed or not, include those on the perfect crystal, but not any shared ones behind its element's energy."]}}